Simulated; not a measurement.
{"formula": "RhIr2Pt6", "space_group": "Fmmm", "property": "Mössbauer parameters", "of": {"nucleus": "193Ir"}, "method": {"name": "r²SCAN", "program": "dft", "known_error": "These runs use the DFT code's usual PAW data, as the ground state did."}, "notes": ["The hyperfine field rests on the calculated magnetic order, leaves out its orbital and dipolar parts, which can be as large, and isn't given as a value. It has hardly been tested at this nucleus, and may be several times off.", "Spin–orbit coupling is left out, which can move the gradients at and beside Ir and Pt. In our tests it moved some heavy elements' by next to nothing, and Bi's in Bi₂Se₃ by over half.", "The gradients are those of the magnetic state, whose order, uneven filling of the orbitals or slight distortion can give a site a gradient or an asymmetry that the structure's symmetry forbids.", "The remaining notes are on the crystal's structure and ground state.", "The magnetic orders were compared without spin–orbit coupling, which is strong on Rh, and can change which is lowest.", "r²SCAN can give a metal moments that are too large, or that the real one lacks, and can choose the wrong order."], "caution": "The crystal's structure or ground state is in some doubt; see the notes after the results.", "values": {"sites": {"Ir": {"isomer_shift_mm_per_s": -0.4, "quadrupole_splitting_mm_per_s": -0.35, "Vzz_1e21_V_per_m2": -2.23, "asymmetry": 0.35, "Vzz_axis": "along b", "contact_hyperfine_field_T": null}}}, "structure": {"cell": {"a": 3.901, "b": 11.794, "c": 11.688}, "sites": [["Rh", "4a", 0, 0, 0], ["Ir", "8i", 0, 0, 0.3319], ["Pt", "8h", 0, 0.3376, 0], ["Pt", "16m", 0, 0.1632, 0.1662]], "relaxed_in": "r²SCAN", "starting_structure": "a calculated one from the Alexandria database"}, "ground_state": {"method": "r²SCAN", "program": "dft", "energy_above_hull_meV_per_atom": 54, "magnetic_order": "ferromagnetic", "kind_of_order_is_decided_in_this_method": false}, "notes_on_the_results": {"notes": ["The parameters are for atoms at rest. Velocities are for the γ ray of 73 keV. The splitting has the sign of eQVzz, for the ground level's tabulated quadrupole moment Q of +751 mb (Stone, IAEA, INDC(NDS)-0833, 2021).", "At Ir the calculation gives a contact hyperfine field of −31.1 T, counted as positive along the crystal's net spin moment.", "By Löwdin's projections in the DFT code, Ir's d orbitals hold 7.87 electrons, and dxy + dx²−y² − (dxz + dyz)/2 − dz² is −0.03, with z along the axis of Vzz. These counts move charge from anions to cations, so they compare only between sites with like neighbours, and to about 0.03 electron. A positive imbalance makes Vzz more positive, but uneven p orbitals, which aren't counted, often outweigh it.", "The isomer shift is against Ir metal, from the density at the nucleus by a straight line that is fitted to the measured shifts of 7 sites. So few sites make the known error itself unsure, and five of them are complex ions, which we calculated in salts of our own choice.", "The remaining notes are on the crystal's structure and ground state.", "The magnetic order is undecided, since the lowest states are too close to rank with confidence."]}, "run_times": {"this_property": ["r²SCAN single point with electric field gradients (9 atoms, 3,000 k-points, spin-polarised): 1.9 min on 16 vCPUs (Intel Xeon).", "r²SCAN single point with electric field gradients on a coarser k-mesh as a check (9 atoms, 1,536 k-points, spin-polarised): 3.9 min on 16 vCPUs (Intel Xeon).", "r²SCAN single point (9 atoms, 648 k-points, spin-polarised): 63 s on 16 vCPUs (Intel Xeon).", "Together these used 1.8 vCPU-hours."]}}